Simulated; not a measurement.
{"formula": "Li4Co5SnO12", "space_group": "C2/m", "property": "Bader charges", "method": {"name": "r²SCAN+U (U = 2.3 eV on Co), with Bader's analysis of the density", "program": "our DFT code", "known_error": "In our tests on over 100 crystals, our DFT code's and VASP's mean charges of an element differed by 0.01 e in the median, and by about 0.3 e at most, in perchlorates, where our DFT code's match a calculation with all the electrons."}, "notes": ["Sites are numbered by element in the order of the structure's list, and are given only where an element's atoms differ by 0.05 e or more.", "A Bader charge is not an oxidation state: in a salt it's usually smaller, and in an alloy it also counts how the atoms share the space.", "Our own script averages the atoms' charges, and gives any maximum of the density on a bond between two like atoms of a non-metal or metalloid to those atoms.", "The values leave out spin–orbit coupling.", "The remaining notes are on the crystal's structure and ground state.", "In our tests on oxides, the gap in r²SCAN with a U missed measured ones by 0.5 eV on average, and was about as often too wide as too narrow.", "r²SCAN+U can choose the wrong magnetic order, or give one to a crystal that really has none."], "values": {"mean_charges_e": {"Li": 0.91, "Co": 1.5, "Sn": 2.55, "O": -1.14}, "charges_of_unlike_sites_e": {"Co1": 1.65, "Co2": 1.49, "Co3": 1.43, "O1": -1.2, "O2": -1.09, "O3": -1.2, "O4": -1.07}, "mean_basin_volumes_Å3": {"Li": 3.0, "Co": 7.1, "Sn": 9.6, "O": 12.3}}, "structure": {"cell": {"a": 4.94, "b": 8.56, "c": 9.795, "beta": 99.63}, "sites": [["Li", "8j", 0.0855, 0.1665, 0.7569], ["Co", "2a", 0, 0, 0], ["Co", "4g", 0, 0.3343, 0], ["Co", "4h", 0, 0.1667, 0.5], ["Sn", "2d", 0, 0.5, 0.5], ["O", "4i", 0.108, 0, 0.3905], ["O", "4i", 0.289, 0, 0.8986], ["O", "8j", 0.1414, 0.3221, 0.3902], ["O", "8j", 0.1945, 0.1679, 0.1007]], "relaxed_in": "r²SCAN+U (U = 2.3 eV on Co)", "starting_structure": "a calculated one from the Materials Project"}, "ground_state": {"method": "r²SCAN+U", "program": "our DFT code", "energy_above_hull_meV_per_atom": 59, "magnetic_order": "antiferromagnetic"}, "run_times": {"this_property": ["Our DFT code, r²SCAN+U single point with Bader charges (44 atoms, 120 k-points, spin-polarised): 4.2 min on 16 vCPUs (Intel Xeon)."]}}